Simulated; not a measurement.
{"formula": "CdSb2", "space_group": "I4_122", "property": "spin–orbit splittings at the band edges", "method": {"name": "r²SCAN with spin–orbit coupling", "program": "dft", "known_error": "In our tests on 11 semiconductors with no atom heavier than tellurium, r²SCAN's split-off energies were typically 5% under the measured ones (in Carrier and Wei, arXiv:cond-mat/0403409), while its gaps are usually too narrow, and its spin splittings have had only one test against measurement (Sakano et al., arXiv:1205.3005)."}, "notes": ["The bands, and so the gap, were made self-consistent with spin–orbit coupling, with no atom moved.", "Coordinates of k are in the reciprocal axes of the conventional cell."], "caution": "Some of these results are doubtful; see the notes after them.", "values": {"r²SCAN_gap_without_the_coupling_eV": 0.19, "r²SCAN_gap_with_the_coupling_eV": 0.12, "valence_top_at": "near zone-boundary point k = (1, 0, 0)", "conduction_bottom_at": "near k = (0.01, 0.01, 0)", "valence_spin_splitting_meV": 2, "valence_spin_splitting_coefficient_α_eV_Å": 0.24, "conduction_spin_splitting_meV": 2, "conduction_spin_splitting_coefficient_α_eV_Å": 0.3}, "structure": {"cell": {"a": 8.652, "c": 5.041}, "sites": [["Cd", "4a", 0, 0, 0], ["Sb", "8f", 0.4569, 0.25, 0.125]], "relaxed_in": "r²SCAN+rVV10", "starting_structure": "a calculated one from the Alexandria database"}, "ground_state": {"method": "r²SCAN+rVV10", "program": "dft", "energy_above_hull_meV_per_atom": 20, "magnetic_order": "none"}, "notes_on_the_results": {"notes": ["In so narrow a gap the coupling may have inverted the bands, which this calculation doesn't check.", "r²SCAN's gap with the coupling, 0.12 eV, is well under HSE06's with spin–orbit coupling, 0.33, which can make the spin splittings many times too large.", "Without the coupling, neither edge is a threefold level that lies clear of the other bands, so no split-off energy is given.", "Spins at the valence edge: the band's two branches lie 1.6 meV apart. The edge lies 0.004 Å⁻¹ from the zone-boundary point k = (1, 0, 0), where time reversal makes them meet, and under 1 meV higher than the band there. Near that point they part by 2αk, with a linear coefficient α of 0.24 eV Å along [0 0 1] and 0.09 across it. The spins point towards the point or away from it, in a radial pattern, one way where k lies along [0 0 1] and the other way where it lies across that. Their component along any one axis makes up at most 73% of their squared length, with each direction of k weighted by its splitting squared.", "Spins at the conduction edge: the band's two branches lie 2.4 meV apart. The edge lies 0.005 Å⁻¹ from Γ, where time reversal makes them meet, and under 1 meV lower than the band there. Near Γ they part by 2αk, with a linear coefficient α of 0.30 eV Å along [0 0 1] and 0.22 across it. The spins point towards the point or away from it, in a radial pattern, one way where k lies along [0 0 1] and the other way where it lies across that. Their component along any one axis makes up at most 47% of their squared length, with each direction of k weighted by its splitting squared.", "The remaining notes are on the crystal's structure and ground state.", "In r²SCAN+rVV10, a gap as narrow as this crystal's is often half the real one, or less."]}, "run_times": {"this_property": ["r²SCAN single point, 2 runs (6 atoms): 3 s (45 k-points) and 8 s (180 k-points) on 4 vCPUs (AMD EPYC).", "r²SCAN single point with band energies, 2 runs (6 atoms, 108 k-points): 8 s (bands at 23 k-points) and 15 s (bands at 84 k-points) on 4 vCPUs (AMD EPYC).", "r²SCAN+SOC single point with band energies (6 atoms, 96 k-points, with a search for the band edges): 2.0 min on 16 vCPUs (AMD EPYC).", "Together these used 34 vCPU-minutes."]}}